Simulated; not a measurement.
{"formula": "Al2O3", "space_group": "Cmcm", "property": "relaxed structure and formation energy", "method": {"name": "r²SCAN", "program": "dft", "known_error": "On oxides and halides in our tests, it missed measured formation enthalpies by 0.07 eV per atom and volumes by 1% on average. Its competing phases and elements may have used one too. Put on one zero, their energies agreed within 0.13 meV per atom in nine of ten, but about one magnetic run in fifty ended in another state."}, "notes": ["A learned potential took the relaxation's first steps, and DFT finished it. No distortion of lower symmetry was looked for, except any that an order of spins or orbitals brings, so the crystal may be unstable against one.", "The hull is built from a list of measured and predicted phases of these elements, in the same method. Most of those were relaxed by a learned potential and then loosely by DFT, which in a few left the potential's cell as it was.", "A label such as Al1 counts that element's sites, in the structure's order.", "The formation energy is relative to fcc Al and O₂ molecules.", "The gap in r²SCAN is typically 20 to 30% too narrow, by our tests."], "caution": "Some of these results are doubtful; see the notes after them.", "structure": {"cell": {"a": 2.648, "b": 8.848, "c": 6.977}, "sites": [["Al", "4a", 0, 0, 0], ["Al", "4c", 0, 0.2456, 0.25], ["O", "4c", 0, 0.893, 0.25], ["O", "8f", 0, 0.3656, 0.5782]], "relaxed_in": "r²SCAN", "before_relaxation": {"source": "a calculated one from the Open Quantum Materials Database", "space_group": "Cmcm", "cell": {"a": 2.662, "b": 8.866, "c": 6.943}, "sites": [["Al", "4a", 0, 0, 0], ["Al", "4c", 0, 0.247, 0.25], ["O", "4c", 0, 0.8953, 0.25], ["O", "8f", 0, 0.3642, 0.5769]]}}, "values": {"formation_energy_eV_per_atom": -3.015, "energy_above_hull_meV_per_atom": 294, "cohesive_energy_eV_per_atom": 6.16, "band_gap_eV": 5.58, "gap_is_direct": true, "least_direct_gap_eV": 5.58, "density_g_per_cm3": 4.14, "volume_Å3_per_atom": 8.17, "magnetic_order": "none", "dimensions_of_bonding": 3, "is_polar": false, "nearest_neighbours_Å": {"Al–O": 1.86}, "neighbours": {"Al1": "6 O (4 at 1.86 and 2 at 1.98 Å) [AlO₆ octahedron]", "Al2": "8 O (2 at 1.86, 4 at 2.04 and 2 at 2.52 Å)", "O1": "4 Al (2 at 1.86 and 2 at 1.98 Å)", "O2": "5 Al (2 at 1.86, 2 at 2.04 and 1 at 2.52 Å)"}, "shortest_distances_of_other_pairs_Å": {"Al–Al": 2.65}, "lowest_mixture_of_other_formulas": [{"formula": "Al5O8", "space_group": "P6_3mc", "share_of_atoms": 0.975, "formation_energy_eV_per_atom": -3.071, "structure_is_from": "the Materials Project"}, {"formula": "Al", "share_of_atoms": 0.025}], "energy_above_that_mixture_meV_per_atom": -20}, "measured": ["Measured on Al2O3 (α, R-3c): band gap 8.7 eV (single crystal).", "Measured on Al2O3 (α, R-3c): band gap 8.8 eV (300 K).", "Measured on Al2O3 (R-3c): band gap 9.0 eV.", "Measured on Al2O3 (α (sapphire), R-3c): band gap 8.8 eV.", "Measured on Al2O3 (R-3c): band gap 8.8 eV.", "Measured on Al2O3 (phase not stated): cohesive energy 6.389 eV per atom (atomization enthalpy at 298 K, thermochemical cycle).", "Measured on Al2O3 (phase not stated): cohesive energy 6.39 eV per atom.", "Measured on Al2O3 (corundum, R-3c): cohesive energy 731 kcal/mol.", "Measured on Al2O3 (phase not stated): density 3.95 g/cm³ (fiber).", "Measured on Al2O3 (α, R-3c): density 3.95 g/cm³ (298 K).", "Measured on Al2O3 (phase not stated): density 3.97 g/cm³ (298 K, fiber).", "Measured on Al2O3 (corundum, R-3c): formation enthalpy -1675.7 kJ/mol (single crystal, 298.15 K, combustion calorimetry).", "Measured on Al2O3 (corundum (α), R-3c): formation enthalpy -399.09 kcal/mol (298 K).", "Measured on Al2O3 (α, R-3c): formation enthalpy -1675.7 kJ/mol.", "Measured on Al2O3 (R-3c): volume 8.47 Å³/atom (diffraction).", "Measured on Al2O3 (R-3c): volume 8.50 Å³/atom (diffraction).", "Measured on Al2O3 (R-3c): volume 8.49 Å³/atom (diffraction)."], "notes_on_the_results": {"notes": ["In a separate calculation of its elastic constants at 0 K, a strain lowered the structure's energy, so it came out mechanically unstable. These values are for it undistorted.", "The crystal lies 294 meV per atom above another structure of this formula, a measured one (COD 2300448) in space group R-3c. That structure has a formation energy of −3.308 eV per atom and 8.5 Å³ per atom, and is listed with 10 atoms in its primitive cell. On its own mesh of k-points, that structure's gap is 7.1 eV in r²SCAN.", "No moments survive from a start with parallel spins.", "The band gap is direct, at Γ."]}, "run_times": {"relaxation_and_ground_state": ["r²SCAN single point, 2 runs (10 atoms): 7 s (120 k-points, spin-polarised) and 8 s (450 k-points) on 4 vCPUs (AMD EPYC).", "r²SCAN relaxation (10 atoms, 120 k-points, 6 steps): 7 s on 4 vCPUs (AMD EPYC).", "r²SCAN single point with band energies, 2 runs (10 atoms, 120 k-points): 6 s (bands at 4 k-points) and 10 s (bands at 150 k-points) on 4 vCPUs (AMD EPYC).", "Together these used 2.5 vCPU-minutes."]}}